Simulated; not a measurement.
{"formula": "ZnAl", "space_group": "Cm", "property": "relaxed structure and formation energy", "method": {"name": "r²SCAN", "program": "dft", "known_error": "On alloys and other crystals with few anions or none in our tests, it missed measured formation enthalpies by 0.05 eV per atom and volumes by 1.5% on average. Its competing phases and elements may have used any of our builds. Put on one zero, their energies agreed within 0.13 meV per atom in nine of ten, but about one magnetic run in fifty ended in another state."}, "notes": ["A learned potential took the relaxation's first steps, and DFT finished it. No distortion of lower symmetry was looked for, except any that an order of spins or orbitals brings, so the crystal may be unstable against one.", "The hull is built from a list of measured and predicted phases of these elements, in the same method. Most of those were relaxed by a learned potential and then loosely by DFT, which in a few left the potential's cell as it was.", "The states at the Fermi level are averaged over about 0.1 eV.", "A label such as Zn1 counts that element's sites, in the structure's order.", "The formation energy is relative to hcp Zn and fcc Al."], "caution": "Some of these results are doubtful; see the notes after them.", "structure": {"cell": {"a": 12.029, "b": 2.813, "c": 5.544, "beta": 102.3}, "sites": [["Zn", "2a", 0, 0, 0], ["Zn", "2a", -0.0007, 0, 0.5047], ["Zn", "2a", 0.3354, 0, 0.6702], ["Al", "2a", 0.3379, 0, 0.171], ["Al", "2a", 0.666, 0, 0.8353], ["Al", "2a", 0.6653, 0, 0.3348]], "relaxed_in": "r²SCAN", "before_relaxation": {"source": "a calculated one from the Alexandria database", "space_group": "Cm", "cell": {"a": 12.455, "b": 2.806, "c": 5.663, "beta": 105.38}, "sites": [["Zn", "2a", 0, 0, 0], ["Zn", "2a", 0.0005, 0, 0.5022], ["Zn", "2a", 0.335, 0, 0.6689], ["Al", "2a", 0.3377, 0, 0.17], ["Al", "2a", 0.6662, 0, 0.8341], ["Al", "2a", 0.6665, 0, 0.3347]]}}, "values": {"formation_energy_eV_per_atom": 0.037, "energy_above_hull_meV_per_atom": 37, "cohesive_energy_eV_per_atom": 2.49, "band_gap_eV": 0.0, "states_at_fermi_level_per_eV_per_atom": 0.32, "unenhanced_sommerfeld_coefficient_mJ_per_K2_per_mol_of_atoms": 0.75, "density_g_per_cm3": 5.02, "volume_Å3_per_atom": 15.27, "magnetic_order": "none", "dimensions_of_bonding": 3, "is_polar": true, "nearest_neighbours_Å": {"Zn–Al": 2.73, "Zn–Zn": 2.73}, "neighbours": {"Zn1": "6 Al (2 at 2.73, 2 at 2.75 and 2 at 2.79 Å) and 6 Zn at 2.74 to 2.81 Å [cuboctahedron]", "Zn2": "6 Zn at 2.73 to 2.81 Å and 6 Al (2 at 2.76, 2 at 2.77 and 2 at 2.79 Å) [cuboctahedron]", "Zn3": "6 Zn (2 at 2.73, 2 at 2.77 and 2 at 2.81 Å) and 6 Al (2 at 2.77, 2 at 2.79 and 2 at 2.83 Å) [cuboctahedron]", "Al1": "6 Zn (2 at 2.73, 2 at 2.76 and 2 at 2.77 Å) and 6 Al (4 at 2.81 and 2 at 2.84 Å) [cuboctahedron]", "Al2": "6 Zn (2 at 2.75 and 4 at 2.79 Å) and 6 Al (2 at 2.77, 2 at 2.81 and 2 at 2.84 Å) [cuboctahedron]", "Al3": "6 Zn (2 at 2.77, 2 at 2.79 and 2 at 2.83 Å) and 6 Al (2 at 2.77 and 4 at 2.81 Å) [cuboctahedron]"}, "lowest_mixture_of_other_formulas": [{"formula": "Al", "share_of_atoms": 0.5}, {"formula": "Zn", "share_of_atoms": 0.5}], "energy_above_that_mixture_meV_per_atom": 37}, "notes_on_the_results": {"notes": ["Another structure of this formula, one from Alexandria in space group R-3m, lies 13 meV per atom below the crystal. That structure has a formation energy of 0.024 eV per atom and 15.2 Å³ per atom, and is listed with 4 atoms in its primitive cell. On its own mesh of k-points, that structure's gap is zero in r²SCAN.", "No lower state came from starting with parallel spins."]}, "run_times": {"relaxation_and_ground_state": ["The learned potential PET-MAD, first guess at the structure, which DFT may not use (6 atoms): 13 s on 4 vCPUs (AMD EPYC).", "r²SCAN single point, 5 runs (6 atoms): from 15 s (405 k-points, light settings) to 35 s (972 k-points) on 4 vCPUs (Intel Xeon), summing to 1.8 min.", "r²SCAN relaxation, 2 runs (6 atoms): 15 s (450 k-points, 7 steps) and 23 s (972 k-points, 8 steps) on 16 vCPUs (Intel Xeon).", "r²SCAN single point with band energies (6 atoms, 588 k-points, bands at 614 k-points): 7 s on 16 vCPUs (AMD EPYC).", "Together these used 20 vCPU-minutes."]}}